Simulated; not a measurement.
{"formula": "FeNiPt6", "space_group": "P4/mmm", "property": "magnetocrystalline anisotropy and orbital moments", "method": {"name": "r²SCAN with spin–orbit coupling, by second variation with a local stand-in for r²SCAN's exchange–correlation kernel in the spins' response", "program": "dft", "known_error": "On 20 ferromagnetic metals in our tests, given their measured structures and orders, it had the measured easy direction for 15 and the anisotropy constant within a factor of two for 10, but another order can reverse its sign."}, "notes": ["Orbital moments are means over a site's atoms, within atomic spheres, in second variation, and positive where parallel to the atom's spin.", "The finest k-mesh has 11,664 points, with 74 empty bands and a smearing of 0.1 eV.", "The anisotropy is for 0 K, and includes the dipolar energy. We haven't tested the orbital moments against measurements.", "An element's sites are numbered as they come in the structure.", "The remaining notes are on the crystal's structure and ground state.", "r²SCAN puts the magnetic metals Cr, Fe and Co too low in energy beside many of their compounds, so one that has been made can seem unstable, most of all where that element is among its competing phases.", "r²SCAN can give a metal moments that are too large, or that the real one lacks, and can choose the wrong order."], "caution": "Some of these results are doubtful; see the notes after them.", "values": {"anisotropy_constant_MJ_per_m3": -0.86, "anisotropy_energy_meV_per_magnetic_atom": -0.31, "easy_plane_at_right_angles_to": "c", "direction_is_clear_of_the_k_point_error": true, "field_that_turns_it_out_of_the_plane_T": 3.5, "spin_magnetisation_T": 0.63, "orbital_moments_μB": {"spins along c": {"Fe": 0.083, "Ni": 0.049, "Pt1": 0.05, "Pt2": 0.065, "Pt3": 0.052}, "spins along a": {"Fe": 0.057, "Ni": 0.018, "Pt1": 0.039, "Pt2": 0.048, "Pt3": 0.058}}}, "structure": {"cell": {"a": 3.873, "c": 7.717}, "sites": [["Fe", "1a", 0, 0, 0], ["Ni", "1b", 0, 0, 0.5], ["Pt", "1c", 0.5, 0.5, 0], ["Pt", "1d", 0.5, 0.5, 0.5], ["Pt", "4i", 0, 0.5, 0.2491]], "relaxed_in": "r²SCAN", "starting_structure": "a calculated one from the Materials Project"}, "ground_state": {"method": "r²SCAN", "program": "dft", "energy_above_hull_meV_per_atom": 17, "magnetic_order": "ferromagnetic"}, "notes_on_the_results": {"notes": ["Spin–orbit coupling is added to the collinear state by second variation. In r²SCAN the spin moments within atomic spheres are Fe 3.54, Ni 0.95, Pt1 0.34, Pt2 0.32, Pt3 0.33 μB. The magnetic atoms are taken to be those of Fe and Ni.", "The spins lie in the plane at right angles to c. Along c they cost 0.313 meV per magnetic atom more, so K = −0.86 MJ/m³, to within about 0.37 from the k-points and their smearing.", "In meV per magnetic atom, the energy along a less that along c is made of −0.300 from spin–orbit coupling in second variation and −0.013 from the dipolar fields of every atom's moment (without a sample's shape). Half the change in each element's spin–orbit energy is Fe +0.189, Ni +0.087, Pt −0.873. That splits what two elements cause together equally between them, and would add up to the first part if second order were exact. Here the shares add up to −0.597, which is far from it, so they are at best a rough guide to which element causes the anisotropy.", "As a magnet it has no easy axis, and so no magnetic hardness.", "The DFT code's own check of how the spins respond is poor here, so second variation may be far off a self-consistent result."]}, "run_times": {"this_property": ["r²SCAN single point with force-theorem magnetic anisotropy (8 atoms, 432 k-points, spin-polarised): 87 s on 4 vCPUs (AMD EPYC).", "r²SCAN single point with force-theorem magnetic anisotropy, 2 runs (8 atoms, 432 k-points, spin-polarised): 77 s (3,456-point k-mesh for the non-self-consistent bands) and 3.3 min (11,664-point k-mesh for the non-self-consistent bands) on 16 vCPUs (AMD EPYC).", "pymatgen, Ewald sums of magnetic dipoles: 1 s on 4 vCPUs (Intel Xeon).", "Together these used 79 vCPU-minutes."]}}